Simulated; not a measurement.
{"property": "binding of a point defect to a dislocation", "host": "InP", "host_structure": "zinc-blende", "dislocation": "perfect 60° dislocation", "burgers_vector": "1/2⟨110⟩, 4.18 Å long", "line": "⟨110⟩", "glide_plane": "{111}", "core": "In core", "form": "glide set, with a 5/7 ring and a single period (rings as seen along the line)", "defect": "In vacancy", "series": ["Substitutes for In, and its vacancy, at the perfect 60° dislocation (In core) in InP, by defect", "In vacancy at the dislocations of InP, by dislocation"], "definition": "The defect's energy in the perfect crystal less that at its best place found at the core, each over the same cell without it, so that a positive value means attraction. The defect is defined by the atoms added and removed, and may take any shape. The main value has the Fermi level at the middle of each method's own gap, and on each side the charge that HSE06 makes stable there, among those found. The cores' own bands keep their filling.", "cell": "A periodic cell of 576 atoms, 16.7 Å long along the line, has two straight dislocations of opposite sign. Each lies 20 Å from the nearest other, and the cell was strained to cancel its mean stress, except along the line. They were begun undissociated, and the cell is too small for widely split partials. The two cores are chemically unlike, and can carry opposite charges, which shifts each one's electrostatic potential. One dislocation takes the defect.", "method": "Plane-wave PAW DFT in our DFT code, at 0 K, with no vibrations or spin–orbit coupling. Every run has a cutoff of 330 eV (the middle of its fade, and below the program's default for many elements) and Gaussian smearing of 0.01 eV. r²SCAN relaxed the structures, at its own lattice. The values in HSE06 and a dielectric-dependent r²SCAN hybrid (10.3% exact exchange, which is 1/ε∞ in r²SCAN) are single points on those. Each supercell's energy follows our DFT code's search for lower electronic states, magnetic ones included. The reference is a perfect supercell of 576 atoms with the same length along the line. Forces are under 0.02 eV/Å, at the k-point (¼, ¼, ¼). Charged cells have Kumagai and Oba's correction, with r²SCAN's static permittivity (a mean of 12.7), and the two cells are aligned by the potential at the atoms farthest from the cores. A charge counts only where our own test finds its carriers bound to the defect, and not spread through the cell or along a core. A carrier that only a hybrid's own relaxation would trap is missed.", "search": "At the core the learned potential PET-MAD made 56 relaxations, from unlike sites and from random leaps. At each charge of the main search another learned potential relaxed 36 starts. In 108 more in all, a neighbour had filled the vacancy. DFT relaxed 33 structures: the lowest of those and some sites picked for their strain or bonding, and at other charges its own lowest and some with a bond opened. The perfect crystal was searched likewise, with 25 in DFT.", "known_errors": "This kind of calculation missed its small check against measurements. In Si, r²SCAN binds neutral O 44% and neutral B 90% more strongly than measured, and neutral Au 53% more weakly, though measurements average over sites. A weaker check of sites, mostly against images of nitride alloys, passed with 9 of 10: in eight cases in GaN, AlN and diamond (four from one experiment) r²SCAN puts the solute on the observed side of the core, as its size alone would, and in GaN it picks the dislocation that gathers more Al, but not the one that gathers more Mg. Binding energies in other hosts, and the charge levels, are unchecked. In 15 repeats, a cell with 1.8 times the atoms changed r²SCAN's binding by 0.025 eV (3%) on average, and by up to 0.08 eV (20%) for a charged dopant in GaAs. In 5, a longer line changed it by 0.016 eV (1%) on average. In 29 random cases, two searches from different seeds, one twice as wide and neither with exchanges of atoms, gave main values within 0.05 eV in 25. For a vacancy and an interstitial in SiC they differed by 0.6 and 0.7 eV (19 and 66%). In 6 cases the energy at some charge differed by over 0.1 eV, so the other charges and the levels are less sure. On 67 bindings in 14 semiconductors, r²SCAN in VASP differed by 0.024 eV (2%) on average, and at most by 0.18 eV (43%), for Cu in InP. That leaves out five in which VASP ended in another spin state, and those in which it gave no value. In 58 tests of r²SCAN, PBEsol and RPBE on small cells, these settings gave forces within 0.5% of those at 600 eV with the default cores.", "doubts": ["A charged defect's binding here includes the electrostatic potential of a charged line, which depends on the distance to the other core, and in a real crystal on its screening."], "charge": {"at_the_core": -1, "in_the_perfect_crystal": 1}, "binding_energy_eV": {"r²SCAN": 2.13, "HSE06": 1.99, "dielectric-dependent r²SCAN hybrid": 2.18}, "agreement": "All find attraction. They span 0.19 eV, or 9% of their mean size.", "by_charge": {"+3": {"r²SCAN at the core": "leaves holes in a band", "r²SCAN in the perfect crystal": "1 P + 3 In at 2.58–3.09 Å from the defect's middle, 0.0 μB"}, "+2": {"r²SCAN at the core": "not calculated", "r²SCAN in the perfect crystal": "3 In + 1 P at 2.59–2.72 Å from the defect's middle, 1.0 μB, and metastable, as freeing carriers to a band gains 0.14 eV"}, "+1": {"r²SCAN at the core": "2 P + 1 In at 0.76–2.76 Å from the defect's middle, 0.0 μB", "r²SCAN in the perfect crystal": "3 In + 1 P at 2.10–2.80 Å from the defect's middle, 0.0 μB", "binding_eV": {"r²SCAN": 1.77, "HSE06": 1.87}}, "0": {"r²SCAN at the core": "2 P at 1.96–2.15 Å from the defect's middle, 1.0 μB", "r²SCAN in the perfect crystal": "3 In + 1 P at 1.89–2.63 Å from the defect's middle, 1.0 μB", "binding_eV": {"r²SCAN": 2.27}}, "−1": {"r²SCAN at the core": "3 In + 1 P at 2.02–2.64 Å from the defect's middle, 0.0 μB", "r²SCAN in the perfect crystal": "4 P at 2.24–2.58 Å from the defect's middle, 2.0 μB, and metastable, as freeing carriers to a band gains 0.08 eV"}, "−2": {"r²SCAN at the core": "2 P + 1 In at 1.90–2.43 Å from the defect's middle, 1.0 μB, and metastable, as freeing carriers to a band gains 0.27 eV", "r²SCAN in the perfect crystal": "4 P at 2.24–2.59 Å from the defect's middle, 1.0 μB"}, "−3": {"r²SCAN at the core": "2 P + 1 In at 1.94–2.35 Å from the defect's middle, 0.0 μB, and metastable, as freeing carriers to a band gains 0.17 eV", "r²SCAN in the perfect crystal": "4 P at 2.24 Å from the defect's middle, 0.0 μB"}}, "charge_levels": {"about": "Transitions between the charges that count, in eV above the perfect crystal's valence edge, so with no shallow, hydrogen-like ones. HSE06 has only the charges that r²SCAN makes stable in or near its gap, at the core or in the crystal. The core's are given only within the window in which the clean core stays neutral, as judged by the clean array's bands and by opening or forming a bond to trap two carriers, with like trials of one.", "r²SCAN": {"crystal's_gap": 1.03, "in_the_perfect_crystal": {"+3/+1": 0.07, "+1/−3": 0.79}, "window": [0.22, 0.89], "at_the_core": {"+1/−1": 0.33}, "binding_eV_with_the_Fermi_level_at_the_window's_ends": [1.77, 2.5]}, "HSE06": {"crystal's_gap": 1.36, "in_the_perfect_crystal": {"+3/+1": 0.39, "+1/−3": 1.08}, "window": [0.24, 1.2], "at_the_core": {"+1/−1": 0.62}, "binding_eV_with_the_Fermi_level_at_the_window's_ends": [1.58, 2.54]}}, "by_place": {"about": "r²SCAN's binding at each unlike place that it relaxed, with the charge −3 there and in the perfect crystal. It leaves out 2 where the defect didn't hold that charge or the other dislocation changed, which may be lower. A vacancy that hopped has no volume here.", "columns": ["x from the core's middle (Å)", "y", "the clean site's volume (% over the crystal's)", "nearest atoms", "binding (eV)"], "rows": [[0.0, 1.1, 22.7, "2 P + 1 In at 1.94–2.35 Å from the defect's middle", 2.05], [0.0, 1.1, null, "2 P + 1 In at 1.94–2.34 Å from the defect's middle", 2.05], [2.2, 1.0, 2.7, "3 P + 1 In at 2.25–2.85 Å from the defect's middle", 1.03], [-9.7, -9.6, 0.0, "4 P at 2.22–2.27 Å from the defect's middle", 0.01, "between the dislocations"]]}, "structures_in_r²SCAN": {"about": "Of the main states. Atoms are given in Å from the middle of the defect, with z along the line, and at the core y normal to {111}. The crystal's nearest neighbours are 2.56 Å apart.", "clean_core": {"period_ang": 4.18, "in_8.35_ang_of_line": {"rings_of_3_4_5_or_7_atoms": {"5": 2, "7": 6}, "atoms_without_their_four_usual_neighbours": {"In bonded to 1 In and 2 P": 2, "In bonded to 1 In and 3 P": 2}}, "shortest_and_longest_bonds_ang": {"In–P": [2.48, 2.73], "In–In": [2.75, 2.75]}, "least_and_greatest_bond_angle_deg": [92, 144]}, "at_the_core": {"ang_from_the_core's_middle": 3.4, "side": "the extra half-plane's (compressed)", "nearest_atoms": "3 In + 1 P at 2.02–2.64 Å from the defect's middle", "moment_added_to_the_cell_muB": 0.0, "charge_correction_eV": 0.05, "shape": "An atom of the other element has filled the vacancy, which leaves an antisite and a vacancy of that element.", "atoms": ["In -0.69 0.88 -1.68", "In 1.87 0.86 -0.36", "In -1.08 0.51 2.27", "P 0.12 -2.01 1.72", "P -3.10 -0.05 -1.61", "P 3.13 0.10 1.76", "P -1.42 -3.36 0.89", "P -1.18 3.12 2.09", "In 2.71 -2.40 1.54", "In -2.79 -2.57 -1.31", "P -0.02 0.09 -4.08", "P 2.33 3.36 -0.14", "P 3.41 -0.02 -2.26", "P -1.19 3.37 -2.01", "In 0.35 -2.31 -3.41", "P -3.46 -0.26 2.45", "P -0.04 0.19 4.49"]}, "in_the_perfect_crystal": {"nearest_atoms": "3 In + 1 P at 2.10–2.80 Å from the defect's middle", "moment_added_to_the_cell_muB": 0.0, "charge_correction_eV": 0.06, "shape": "An atom of the other element has filled the vacancy, which leaves an antisite and a vacancy of that element.", "atoms": ["In -0.95 0.47 1.82", "In -0.04 -2.10 0.27", "P -1.23 0.89 -2.16", "In 2.66 0.89 0.08", "P -1.14 3.13 1.97", "P 1.11 -3.21 -1.88", "P -3.38 0.16 -2.22", "P -3.50 -0.02 2.03", "P -2.34 -3.31 0.03", "P -0.22 0.16 -4.05", "P -1.28 3.15 -2.24", "P 3.57 -0.01 -2.08", "P 2.37 3.39 -0.01", "P 0.01 -0.04 4.18", "P 1.20 -3.39 2.14", "P 3.64 -0.04 2.18"]}}, "run_times": ["r²SCAN relaxation of the host alone in the dipole's cell, with a search for lower electronic states, in our DFT code (576 atoms): 53 s on one H200.", "a search of a defect's sites and shapes, with the learned potential PET-MAD, 2 runs (576 atoms): 350 to 392 s each on 16 vCPUs (AMD EPYC).", "r²SCAN relaxation of the defect in the dipole's cell, with a search for lower electronic states, in our DFT code, 33 runs (575 atoms): 49 to 441 s each on one H100.", "relaxations with a learned potential, and not DFT, 21 runs (575 atoms): 5 to 13 s each on one shared H100.", "HSE06 single point of the defect in the dipole's cell, with a search for lower electronic states, in our DFT code, 3 runs (575 atoms): 115 to 124 s each on one H100.", "HSE06 single point of the host alone in the dipole's cell, with a search for lower electronic states, in our DFT code (576 atoms): 116 s on one H100.", "r²SCAN relaxation of carriers that the clean core traps, in the dipole's cell, with a search for lower electronic states, in our DFT code, 6 runs (576 atoms): 145 to 476 s each on one H100.", "HSE06 single point of carriers that the clean core traps, in the dipole's cell, with a search for lower electronic states, in our DFT code, 3 runs (576 atoms): 125 to 128 s each on one H100.", "r²SCAN relaxation of the host after the guest has left, in the dipole's cell, with a search for lower electronic states, in our DFT code, 2 runs (576 atoms): 57 to 59 s each on one H100.", "dielectric-dependent r²SCAN hybrid single point of the defect in the dipole's cell, with a search for lower electronic states, in our DFT code (575 atoms): 160 s on one H100.", "dielectric-dependent r²SCAN hybrid single point of the host alone in the dipole's cell, with a search for lower electronic states, in our DFT code (576 atoms): 153 s on one H100.", "r²SCAN relaxation of the host alone in the perfect supercell, with a search for lower electronic states, in our DFT code (576 atoms): 46 s on one H100.", "r²SCAN relaxation of the defect in the perfect supercell, with a search for lower electronic states, in our DFT code, 11 runs (575 atoms): 55 to 351 s each on one H200.", "r²SCAN relaxation of the defect in the perfect supercell, with a search for lower electronic states, in our DFT code, 14 runs (575 atoms): 50 to 121 s each on one H100.", "HSE06 single point of the defect in the perfect supercell, with a search for lower electronic states, in our DFT code, 2 runs (575 atoms): 114 to 126 s each on one H100.", "HSE06 single point of the host alone in the perfect supercell, with a search for lower electronic states, in our DFT code (576 atoms): 111 s on one H200.", "HSE06 single point of the defect in the perfect supercell, with a search for lower electronic states, in our DFT code (575 atoms): 113 s on one H200.", "dielectric-dependent r²SCAN hybrid single point of the defect in the perfect supercell, with a search for lower electronic states, in our DFT code (575 atoms): 159 s on one H100.", "dielectric-dependent r²SCAN hybrid single point of the host alone in the perfect supercell, with a search for lower electronic states, in our DFT code (576 atoms): 148 s on one H200."]}